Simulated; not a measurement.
{"formula": "C10H12N4OS", "space_group": "P-1", "property": "refractive index and optical absorption", "method": {"name": "r²SCAN+rVV10 by independent particles, moved to HSE06's gap, without excitons, local fields, phonons or spin–orbit coupling", "program": "dft", "known_error": "In our tests on three crystals of molecules or rare-gas atoms the refractive index was 6 to 9% too high, partly because their relaxed cells are denser than the measured ones."}, "notes": ["Local fields, which are strong in a molecule or a molecular ion, would lower the index most along its bonds, and can halve the birefringence, though they hardly changed a carbonate's.", "The onsets rest on HSE06's gap, which is too narrow in such crystals, and leave out excitons, which lower a real edge and so take back much of that error, or reverse it. In our two tests, that gap lay 0.3 and 0.4 eV above the measured edge of absorption.", "Coordinates of k are in the reciprocal axes of the conventional cell.", "The remaining notes are on the crystal's structure and ground state.", "In a crystal of molecules, the gap in r²SCAN+rVV10 was typically 35 to 45% narrower than by G₀W₀ in our tests."], "structure": {"cell": {"a": 5.895, "b": 6.345, "c": 15.294, "alpha": 89.17, "beta": 83.79, "gamma": 65.69}, "sites": [["C", "2i", 0.0763, 0.1664, 0.1316], ["C", "2i", 0.073, 0.131, 0.8679], ["C", "2i", 0.1162, 0.9435, 0.1058], ["C", "2i", 0.1452, 0.6863, 0.8191], ["C", "2i", 0.1602, 0.7023, 0.3306], ["C", "2i", 0.1586, 0.0167, 0.5923], ["C", "2i", 0.2941, 0.9882, 0.819], ["C", "2i", 0.3508, 0.786, 0.051], ["C", "2i", 0.3326, 0.763, 0.7956], ["C", "2i", 0.4088, 0.5897, 0.2788], ["H", "2i", 0.0452, 0.3047, 0.8871], ["H", "2i", 0.093, 0.2221, 0.3272], ["H", "2i", 0.166, 0.5162, 0.7988], ["H", "2i", 0.2214, 0.2281, 0.1141], ["H", "2i", 0.2591, 0.0831, 0.4053], ["H", "2i", 0.3151, 0.7752, 0.9828], ["H", "2i", 0.3322, 0.2423, 0.5606], ["H", "2i", 0.4205, 0.6101, 0.0752], ["H", "2i", 0.4191, 0.6995, 0.2239], ["H", "2i", 0.4408, 0.0443, 0.7973], ["H", "2i", 0.4452, 0.426, 0.6794], ["H", "2i", 0.4992, 0.8468, 0.0505], ["O", "2i", 0.4395, 0.3696, 0.2488], ["N", "2i", 0.0059, 0.6096, 0.3573], ["N", "2i", 0.0688, 0.9282, 0.3584], ["N", "2i", 0.1904, 0.214, 0.5961], ["N", "2i", 0.2062, 0.0612, 0.3458], ["S", "2i", 0.3429, 0.7604, 0.5424]], "relaxed_in": "r²SCAN+rVV10", "starting_structure": "a measured one from the Crystallography Open Database"}, "values": {"refractive_index_at_long_wavelengths": 1.8, "electronic_permittivity": 3.24, "refractive_index_at_589_nm": 1.84, "refractive_index_at_589_nm_by_polarisation": {"at 28° from c": 1.57, "at 33° from a": 1.89, "at 54° from b": 2.04}, "birefringence_at_long_wavelengths": 0.415, "birefringence_at_589_nm": 0.467, "abbe_number": 24, "onset_of_direct_absorption_at_1_per_μm_eV": 4.56, "onset_above_band_gap_eV": 0.23, "onset_of_direct_absorption_at_10_per_μm_eV": 4.77, "direct_absorption_at_589_nm_per_μm": 0, "efficiency_of_an_ideal_solar_cell_0.5_μm_thick_by_direct_absorption_percent": 0.0}, "ground_state": {"method": "r²SCAN+rVV10", "program": "dft", "energy_above_hull_meV_per_atom": 246, "magnetic_order": "none"}, "notes_on_the_results": {"notes": ["Every transition is moved up by 0.79 eV, which makes the least direct gap 4.33 eV, as in HSE06. That is also its band gap, to within 0.02 eV.", "The transition across r²SCAN+rVV10's least direct gap, at the zone-boundary point k = (0.5, 0.5, 0.5), is forbidden or nearly so: its Kane energy 2|p|²/m is under 0.01 eV. The first transition at that point whose mean Kane energy is 1 eV or more lies 0.57 eV higher.", "Some polarisation reaches 1 per μm at 4.36 eV, and at 4.82 eV all of them do, a spread of 0.45 eV. The first polarisation lies at 44° from a and the last at 27° from c, 72° apart.", "Up to 11 eV, the mean ε₂, smoothed by 0.1 eV, has peaks of 3.7 at 5.0 eV, 3.7 at 5.7 eV, 2.2 at 6.5 eV and 2.3 at 8.0 eV."]}, "run_times": {"this_property": ["HSE06 single point with band energies (56 atoms, 12 k-points, bands at 7 k-points): 31 s on 16 vCPUs (AMD EPYC).", "r²SCAN+rVV10 single point with independent-particle optics (56 atoms, 40 k-points, 20-point k-mesh for the optics, 214 bands, k·p interpolation between the k-points): 44 s on 16 vCPUs (AMD EPYC).", "r²SCAN+rVV10 single point with independent-particle optics (56 atoms, 40 k-points, 1 k-point for the optics, 83 empty bands): 17 s on 16 vCPUs (AMD EPYC).", "Together these used 25 vCPU-minutes."]}}